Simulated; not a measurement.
{"formula": "NiAuSb4", "space_group": "P2_1/c", "property": "plasma frequency and Fermi velocity", "method": {"name": "r²SCAN", "program": "The DFT code and BoltzTraP2 26.3.1", "known_error": "In our tests on 28 metals, its plasma frequencies missed the measured ones by 13% in the median and were mostly too high, most of all in the magnets Fe and FeSn, at 1.7 and 2.6 times the measured."}, "notes": ["BoltzTraP2 interpolated the bands from 1486 irreducible k-points. The sums over the Fermi surface are at 300 K, without spin–orbit coupling. The plasma frequency is Drude's, unscreened. All electrons are taken to have one mean free path λ, which isn't calculated. Correlations that make electrons heavier are left out."], "structure": {"cell": {"a": 6.503, "b": 6.48, "c": 6.489, "beta": 90.29}, "sites": [["Ni", "2a", 0, 0, 0], ["Au", "2d", 0.5, 0, 0.5], ["Sb", "4e", 0.1104, 0.1368, 0.6373], ["Sb", "4e", 0.3563, 0.6168, 0.6165]], "relaxed_in": "r²SCAN", "starting_structure": "a calculated one from the Alexandria database"}, "values": {"plasma_frequency_eV": 4.13, "rms_fermi_velocity_1e5_m_per_s": 5.45, "resistivity_times_mean_free_path_1e-16_ohm_m2": 16.9, "lowest_plasma_frequency_eV": 4.05, "highest_plasma_frequency_eV": 4.27, "resistivity_times_mean_free_path_along_best_axis_1e-16_ohm_m2": 15.8, "resistivity_times_mean_free_path_along_worst_axis_1e-16_ohm_m2": 17.8}, "ground_state": {"method": "r²SCAN", "program": "dft", "energy_above_hull_meV_per_atom": 11, "magnetic_order": "none"}, "notes_on_the_results": {"notes": ["The plasma frequency is 4.27 eV at 2° from a, 4.09 along b and 4.05 at 2° from the normal to the ab plane, with a root mean square of 4.13. On their own k-mesh, these sums have 0.50 states per eV and atom at the Fermi level.", "The resistivity times λ is 15.8 × 10⁻¹⁶ Ω m² at 10° from a, 17.1 along b and 17.8 at 10° from the normal to the ab plane, with a harmonic mean of 16.9."]}, "run_times": {"this_property": ["r²SCAN single point with band energies, 4 runs (12 atoms, 180 k-points): from 27 s (bands at 78 k-points) to 77 s (bands at 320 k-points) on 4 vCPUs, summing to 3.3 min.", "r²SCAN single point with band energies, 3 runs (12 atoms, 180 k-points): from 4 s (bands at 320 k-points) to 5 s (bands at 1,486 k-points) on one H100 GPU, summing to 12 s.", "BoltzTraP2, band interpolation and Boltzmann transport, 4 runs (12 atoms, 5 bands): from 4 s (200 irreducible k-points) to 11 s (1,486 irreducible k-points) on 4 vCPUs (Intel Xeon), summing to 28 s.", "Together these used 15 vCPU-minutes and 12 s of an H100."]}}